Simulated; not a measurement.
{"formula": "YAsTe", "space_group": "Pnma", "property": "surface energy and band edges", "of": {"face": "(1 0 1)", "termination": "YTe, with Te at 0.99 Å beneath it as cut"}, "method": {"name": "r²SCAN+rVV10 on a slab, with HSE06 for the band edges that are marked so", "program": "dft", "known_error": "In our tests on ten faces, ionisation energies were on average 0.4 eV off in HSE06 and 0.8 in r²SCAN, and up to 1.1 and 1.7 too low (MgO), and seven faces' affinities 0.3 and 0.4 eV off on average, and up to 0.9 and 1.2; the surface energy is untested."}, "notes": ["The cut breaks 11.9 Y–Te (3.12 to 3.23 Å) and 4.0 Y–As (3.16 Å) bonds per nm², besides 8.0 As–Te (3.32 Å) contacts, for the two new faces together.", "The slab is bare and stoichiometric. A learned potential (PET-OMat) chose its cut and starting positions, from which r²SCAN+rVV10 relaxed it, with its middle held. A reconstruction may have been missed.", "The values leave out spin–orbit coupling."], "caution": "The crystal's structure or ground state is in some doubt; see the notes after the results.", "values": {"surface_energy_J_per_m2": 0.85, "ionisation_energy_eV": 4.23, "electron_affinity_eV": 3.87, "ionisation_energy_hse06_eV": 4.29, "electron_affinity_hse06_eV": 3.72, "gap_at_face_eV": 0.36, "tensile_surface_stress_averaged_over_directions_N_per_m": 0.7, "outer_atoms_move_out_from_slab_middle_A": {"Y": -0.36, "Te": 0.14}}, "structure": {"cell": {"a": 7.527, "b": 4.043, "c": 9.901}, "sites": [["Y", "4c", 0.2308, 0.25, 0.1587], ["As", "4c", 0.096, 0.25, 0.4607], ["Te", "4c", 0.085, 0.25, 0.8516]], "relaxed_in": "r²SCAN+rVV10", "starting_structure": "a calculated one, made by putting other elements into a structure from the Materials Project or the Crystallography Open Database and relaxing it with the learned potential PET-OMat", "slab": {"atoms": 36, "thickness_A": 18.0, "surface_cell": {"a": 4.04, "b": 12.44, "gamma": 90.0}}}, "ground_state": {"method": "r²SCAN+rVV10", "program": "dft", "energy_above_hull_meV_per_atom": 0, "magnetic_order": "none"}, "notes_on_the_results": {"notes": ["The remaining notes are on the crystal's structure and ground state.", "In r²SCAN+rVV10, a gap as narrow as this crystal's is often half the real one, or less."]}, "run_times": {"this_property": ["The learned potential PET-OMat, first guess at the structure, which DFT may not use (12 atoms): 10 s on 4 vCPUs (Intel Xeon).", "The learned potential PET-OMat, screening and relaxations of candidate slabs, 3 runs (at most 128 atoms): from 49 s (1 face) to 3.4 min (14 faces) on 16 vCPUs, summing to 6.5 min.", "r²SCAN+rVV10 relaxation in a fixed cell, 6 runs (cell with vacuum): from 29 s (24 atoms, 12 k-points, 5 steps) to 11 min (120 atoms, 10 k-points, 6 steps) on 16 vCPUs (Intel Xeon), summing to 23 min.", "r²SCAN+rVV10 relaxation in a fixed cell (36 atoms, 12 k-points, cell with vacuum, 5 steps): 5 s on one H100 GPU.", "r²SCAN+rVV10 single point, 11 runs: from 14 s (24 atoms, 21 k-points, cell with vacuum) to 9.3 min (120 atoms, 21 k-points, cell with vacuum) on 16 vCPUs, summing to 34 min.", "r²SCAN+rVV10 single point, 8 runs: from 10 s (12 atoms, 112 k-points) to 86 s (12 atoms, 672 k-points) on 4 vCPUs, summing to 6.3 min.", "r²SCAN+rVV10 single point with band energies, 2 runs (36 atoms, cell with vacuum): 53 s (21 k-points, bands at 21 k-points) and 1.9 min (28 k-points, bands at 26 k-points) on 16 vCPUs (Intel Xeon).", "r²SCAN+rVV10 single point with band energies (12 atoms, 72 k-points, bands at 1 k-point): 12 s on 4 vCPUs (Intel Xeon 6975P-C).", "HSE06 single point with band energies (12 atoms, 72 k-points, bands at 4 k-points): 62 s on 16 vCPUs (Intel Xeon).", "HSE06 single point, 2 runs (24 atoms, cell with vacuum): 81 s (8 k-points) and 1.7 min (12 k-points) on 16 vCPUs (Intel Xeon).", "HSE06 single point (72 atoms, 6 k-points, cell with vacuum): 11 min on 32 vCPUs (Intel Xeon).", "Together these used 25 vCPU-hours and 5 s of an H100.", "These runs were for 4 cuts of its faces together."]}}